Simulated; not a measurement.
{"series": "CH₃ on the dangling bonds in a stack of SiO₂ on Si(001) (model 2)", "what_changes": "the site", "about": "These values are gathered from the members' own records, and the series may have further members that aren't given here. A pair of members is compared in the methods that have both. The methods disagree on it if two put it in opposite orders, each by more than any stated margin, and it's otherwise too close to tell if one is within that margin. Signs are counted likewise. A percentage is null where the mean size is within the margin. Agreement between methods doesn't show that they're right.", "quantities": [{"quantity": "the binding energy against the free atoms or radicals, in eV, with the Fermi level at mid-gap in Si", "methods_and_checks": ["Plane-wave PAW DFT, with waves that fade out about a cutoff of 510 eV and end at 561, the one k-point (¼, ¼, ¼) and 0.01 eV of Gaussian smearing. The meta-GGA r²SCAN and the screened hybrid HSE06 each relaxed all the atoms, at a fixed lattice. The learned potential PET-MAD proposed the forms. Each defect is in its lowest held charge, and a group such as OH is whole unless a note says otherwise. A layer's band edges are calculated apart, in the same functional on a k-mesh, and lined up by the potential at its inner atoms. They are the bulk material's, and lack a thin layer's confinement, though a monolayer's are those of the lone sheet. A crystal's have r²SCAN's shift from spin–orbit coupling, which nothing else has, and a glass's lie in the tails of its bands. Against 10 measured activation energies of H₂'s reaction with dangling bonds and of the H's loss, with zero-point terms, HSE06 was 0.35 eV off on average (16% of their size). That missed our marks, but beat predicting no change between like cases. The others' mean misses were: HISS 0.36 eV (17%), r²SCAN 0.39 eV (18%). At the Si and Ge of a channel, its barriers counted from H₂ in the gas were on average 0.33 eV too low (21%), and its energies to free an H atom 0.48 eV too high (18%). Some of the measured barriers count from H₂ dissolved in the oxide, which could move that first error by 0.1 eV (6%) either way. Those are all in Si, SiGe, SiC or SiO₂, and no other material's, passivant's or step's energy was checked. r²SCAN's anharmonic X–H stretches were on average 2.6% from 12 measured ones, some of them on free surfaces. That failed our check, as it did no better between like cases than predicting no change. Against 10 measured levels of dangling bonds at Si and SiC under SiO₂, HSE06 was 0.58 eV off on average (28% of the gap). That failed our check, as it did no better between like cases than predicting no change. On Si its +1/0 levels were on average 0.31 eV too low (28%), and its 0/−1 levels 0.13 eV too high (12%). On SiC those of a C adatom over a second-layer C, which may not be the measured centre, were 2.01 eV too high (62%). Against 46 measured levels of main-group defects in bulk crystals, placed in the middle of such stacks' channels, HSE06 gave a value for 43, and was 0.13 eV off on average (7% of the gap). That missed our marks, but beat predicting no change between like cases. Against 24 measured levels of transition metals placed likewise, HSE06 was 0.18 eV off on average (13% of the gap). That passed our check. Against 9 measured levels in insulators, which are less surely assigned, HSE06 gave a value for 7, and was 0.54 eV off on average (8% of the insulator's calculated gap), mostly too low. That missed our marks, but beat predicting no change between like cases. Against 36 measured valence offsets at insulators, HSE06 was 0.73 eV off on average (36% of their size), mostly too low. That missed our marks, but beat predicting no change between like cases. HSE06's isotropic hyperfine couplings were a median of 22% from 9 measured ones. That missed our marks, but beat predicting no change between like cases. For SiO₂ on Si(001) (model 2), the HSE06 barrier for holes from Si into amorphous SiO₂, as a mean over its interfaces, is 0.73 eV (16%) under the median of 4 laboratories' measurements. For SiO₂ on Si(001) (model 2), the HSE06 barrier for electrons from the valence edge of Si into amorphous SiO₂, as a mean over its interfaces, is 0.51 eV (12%) under the median of 2 laboratories' measurements. "], "members": [{"member": "a dangling bond on O, backed by one Si, at H143, 3.8 Å into the amorphous SiO₂ from interface 2, Si(001) under SiO₂", "note": "At mid-gap HSE06 has the charge −1 when bare, and 0 with the passivant. The stack was built round an H atom at this site, so a larger passivant may have less room than one that was there as the insulator grew. Bare: In charge −1 the atoms ended in different forms in HSE06 and r²SCAN, so part of their difference is one of structure.", "HSE06": 2.49, "HISS": 2.72, "r²SCAN": 2.42}, {"member": "a dangling bond on Si, backed by two O and one Si, at H134, 0.9 Å into the amorphous SiO₂ from interface 1, Si(001) under SiO₂", "note": "At mid-gap HSE06 has the charge +1 when bare, and 0 with the passivant. The stack was built round an H atom at this site, so a larger passivant may have less room than one that was there as the insulator grew. Bare: In HSE06's charge +1 every held start rebonded, so that the defect left the site at which it was made, or spread into the glass. A level to a charge that stayed includes that rearrangement, which needn't be undone when the carrier returns. Bare: In r²SCAN charge 0 lies 1.61 eV lower, by its relaxation alone, once the defect has moved to a site nearby, which isn't counted here. Bare: In r²SCAN charge −1 lies 1.92 eV lower, by its relaxation alone, once the defect has moved to a site nearby, which isn't counted here.", "HSE06": 2.24, "HISS": 2.21, "r²SCAN": 2.28}], "agreement": {"margin": 0.05, "all methods": {"on_each_member's_sign": {"agree": 2, "disagree": 0}, "on_each_pair's_order": {"agree": 1, "disagree": 0}}, "HISS against HSE06": {"on_each_member's_sign": {"agree": 2, "disagree": 0}, "on_each_pair's_order": {"agree": 1, "disagree": 0}, "mean_difference": 0.1, "mean_absolute_difference_as_percent_of_the_mean_size": 5.5, "mean_absolute_difference_in_changes_between_members_as_percent_of_their_mean_size": 104.0}, "r²SCAN against HSE06": {"on_each_member's_sign": {"agree": 2, "disagree": 0}, "on_each_pair's_order": {"agree": 1, "disagree": 0}, "mean_difference": -0.015, "mean_absolute_difference_as_percent_of_the_mean_size": 2.3, "mean_absolute_difference_in_changes_between_members_as_percent_of_their_mean_size": 44.0}}}, {"quantity": "the energy that passivation takes up, in eV, with atoms exchanged with their elements and the Fermi level at mid-gap in Si", "methods_and_checks": ["Plane-wave PAW DFT, with waves that fade out about a cutoff of 510 eV and end at 561, the one k-point (¼, ¼, ¼) and 0.01 eV of Gaussian smearing. The meta-GGA r²SCAN and the screened hybrid HSE06 each relaxed all the atoms, at a fixed lattice. The learned potential PET-MAD proposed the forms. Each defect is in its lowest held charge, and a group such as OH is whole unless a note says otherwise. A layer's band edges are calculated apart, in the same functional on a k-mesh, and lined up by the potential at its inner atoms. They are the bulk material's, and lack a thin layer's confinement, though a monolayer's are those of the lone sheet. A crystal's have r²SCAN's shift from spin–orbit coupling, which nothing else has, and a glass's lie in the tails of its bands. Against 10 measured activation energies of H₂'s reaction with dangling bonds and of the H's loss, with zero-point terms, HSE06 was 0.35 eV off on average (16% of their size). That missed our marks, but beat predicting no change between like cases. The others' mean misses were: HISS 0.36 eV (17%), r²SCAN 0.39 eV (18%). At the Si and Ge of a channel, its barriers counted from H₂ in the gas were on average 0.33 eV too low (21%), and its energies to free an H atom 0.48 eV too high (18%). Some of the measured barriers count from H₂ dissolved in the oxide, which could move that first error by 0.1 eV (6%) either way. Those are all in Si, SiGe, SiC or SiO₂, and no other material's, passivant's or step's energy was checked. r²SCAN's anharmonic X–H stretches were on average 2.6% from 12 measured ones, some of them on free surfaces. That failed our check, as it did no better between like cases than predicting no change. Against 10 measured levels of dangling bonds at Si and SiC under SiO₂, HSE06 was 0.58 eV off on average (28% of the gap). That failed our check, as it did no better between like cases than predicting no change. On Si its +1/0 levels were on average 0.31 eV too low (28%), and its 0/−1 levels 0.13 eV too high (12%). On SiC those of a C adatom over a second-layer C, which may not be the measured centre, were 2.01 eV too high (62%). Against 46 measured levels of main-group defects in bulk crystals, placed in the middle of such stacks' channels, HSE06 gave a value for 43, and was 0.13 eV off on average (7% of the gap). That missed our marks, but beat predicting no change between like cases. Against 24 measured levels of transition metals placed likewise, HSE06 was 0.18 eV off on average (13% of the gap). That passed our check. Against 9 measured levels in insulators, which are less surely assigned, HSE06 gave a value for 7, and was 0.54 eV off on average (8% of the insulator's calculated gap), mostly too low. That missed our marks, but beat predicting no change between like cases. Against 36 measured valence offsets at insulators, HSE06 was 0.73 eV off on average (36% of their size), mostly too low. That missed our marks, but beat predicting no change between like cases. HSE06's isotropic hyperfine couplings were a median of 22% from 9 measured ones. That missed our marks, but beat predicting no change between like cases. For SiO₂ on Si(001) (model 2), the HSE06 barrier for holes from Si into amorphous SiO₂, as a mean over its interfaces, is 0.73 eV (16%) under the median of 4 laboratories' measurements. For SiO₂ on Si(001) (model 2), the HSE06 barrier for electrons from the valence edge of Si into amorphous SiO₂, as a mean over its interfaces, is 0.51 eV (12%) under the median of 2 laboratories' measurements. "], "members": [{"member": "a dangling bond on O, backed by one Si, at H143, 3.8 Å into the amorphous SiO₂ from interface 2, Si(001) under SiO₂", "note": "At mid-gap HSE06 has the charge −1 when bare, and 0 with the passivant. The stack was built round an H atom at this site, so a larger passivant may have less room than one that was there as the insulator grew. Bare: In charge −1 the atoms ended in different forms in HSE06 and r²SCAN, so part of their difference is one of structure.", "HSE06": -1.38, "HISS": -1.72, "r²SCAN": -1.32}, {"member": "a dangling bond on Si, backed by two O and one Si, at H134, 0.9 Å into the amorphous SiO₂ from interface 1, Si(001) under SiO₂", "note": "At mid-gap HSE06 has the charge +1 when bare, and 0 with the passivant. The stack was built round an H atom at this site, so a larger passivant may have less room than one that was there as the insulator grew. Bare: In HSE06's charge +1 every held start rebonded, so that the defect left the site at which it was made, or spread into the glass. A level to a charge that stayed includes that rearrangement, which needn't be undone when the carrier returns. Bare: In r²SCAN charge 0 lies 1.61 eV lower, by its relaxation alone, once the defect has moved to a site nearby, which isn't counted here. Bare: In r²SCAN charge −1 lies 1.92 eV lower, by its relaxation alone, once the defect has moved to a site nearby, which isn't counted here.", "HSE06": -1.13, "HISS": -1.22, "r²SCAN": -1.18}], "agreement": {"margin": 0.05, "all methods": {"on_each_member's_sign": {"agree": 2, "disagree": 0}, "on_each_pair's_order": {"agree": 1, "disagree": 0}}, "HISS against HSE06": {"on_each_member's_sign": {"agree": 2, "disagree": 0}, "on_each_pair's_order": {"agree": 1, "disagree": 0}, "mean_difference": -0.215, "mean_absolute_difference_as_percent_of_the_mean_size": 17.1, "mean_absolute_difference_in_changes_between_members_as_percent_of_their_mean_size": 100.0}, "r²SCAN against HSE06": {"on_each_member's_sign": {"agree": 2, "disagree": 0}, "on_each_pair's_order": {"agree": 1, "disagree": 0}, "mean_difference": 0.005, "mean_absolute_difference_as_percent_of_the_mean_size": 4.4, "mean_absolute_difference_in_changes_between_members_as_percent_of_their_mean_size": 44.0}}}]}